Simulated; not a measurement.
{"formula": "Ba2SrZn", "space_group": "P4/mmm", "property": "Bader charges", "method": {"name": "r²SCAN, with Bader's analysis of the density", "program": "our DFT code", "known_error": "In our tests on over 100 crystals, our DFT code's and VASP's mean charges of an element differed by 0.01 e in the median, and by about 0.3 e at most, in perchlorates, where our DFT code's match a calculation with all the electrons."}, "notes": ["A Bader charge is not an oxidation state: in a salt it's usually smaller, and in an alloy it also counts how the atoms share the space.", "Our own script averages the atoms' charges, and gives any maximum of the density on a bond between two like atoms of a non-metal or metalloid to those atoms.", "The remaining notes are on the crystal's structure and ground state.", "r²SCAN can give a metal moments that are too large, or that the real one lacks, and can choose the wrong order."], "caution": "Some of these results are doubtful; see the notes after them.", "structure": {"cell": {"a": 4.18, "c": 10.844}, "sites": [["Ba", "2g", 0, 0, 0.3245], ["Sr", "1c", 0.5, 0.5, 0], ["Zn", "1d", 0.5, 0.5, 0.5]], "relaxed_in": "r²SCAN", "starting_structure": "a calculated one from the Alexandria database"}, "values": {"mean_charges_e": null}, "ground_state": {"method": "r²SCAN", "program": "our DFT code", "energy_above_hull_meV_per_atom": 9, "magnetic_order": "ferromagnetic", "kind_of_order_is_decided_in_this_method": false}, "notes_on_the_results": {"notes": ["A run for this analysis departs from the ground state's: a moment differs by 0.54 μB. So one of the two isn't converged, or they are in different states. For that reason its figures, which follow, don't count as the crystal's values.", "Bader charges, in e, as each element's mean: Ba +0.84, Sr −0.22 and Zn −1.45.", "The atoms' regions have mean volumes, in Å³, of: Ba 39.5, Sr 66.1 and Zn 44.4.", "The remaining notes are on the crystal's structure and ground state.", "The magnetic order is undecided, since no order with opposed spins was tried."]}, "run_times": {"this_property": ["Our DFT code, r²SCAN single point with Bader charges, 2 runs (4 atoms, 1,152 k-points, spin-polarised): 1.9 min each on 4 vCPUs (AMD EPYC)."]}}